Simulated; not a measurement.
{"material": "amorphous SiO₂/largely crystalline HfO₂ with an oxide layer of 50% Al and 50% In", "family": "dipole layers between amorphous silica and largely crystalline hafnia", "design": {"dopant": "Al", "codopant": "In", "share": 50}, "added_cations_1e14_per_cm2": {"Al": 3.63, "In": 3.63}, "method": "Learned potentials made this structure. NEP89 quenched the two films, and PET-MAD relaxed them, and then, with every mass set to 25 u, melted the middle of the stack at 5000 K, held it at 3200 K for 4.5 ps, cooled it to 1400 K in 9 ps and then to 100 K, and relaxed it. r²SCAN at 500 eV (PAW, Γ point, dipole correction) then relaxed it for up to 12 steps, towards 0.12 eV/Å. Atoms tagged 0 stayed where the potentials put them, and those tagged 2 moved as one body. The undoped stacks' and crystalline oxides' values were calculated beforehand in the DFT code, with the same PAW files. A threshold shift is the vacuum step of a blank, which is the same stack with a layer of HfO₂, less this stack's.", "check_against_measurements": "This method missed its check: for six elements, differences between mean shifts were 0.32 V off, where 0.25 was allowed and predicting no change gives 0.44. That supports a large change's direction, and not its size. The other quantities are unchecked. Measured with Al alone, in other stacks: +40 mV for each 10¹⁴/cm² (Suarez-Segovia et al., IEEE Electron Device Letters), and +0.12 V for 0.56 nm of its oxide (Zheng et al., IEEE Transactions on Electron Devices, 2022). No measured shift was compared for In.", "limits": "There is no silicon channel, gate metal or fixed charge, and the layer was put at the interface by hand. The potentials have no explicit long-range electrostatics. PET-MAD's energies favour large dipoles more than r²SCAN's do, so it probably exaggerates differences between layers. The slab's free faces can set its gap. The melt's height is fixed by an assumed volume for each oxide, which the added thickness mostly repeats.", "note": "This is one small glass. Its step scatters from glass to glass by 0.6 to 1.2 V, depending on the layer, so only the mean of many is a prediction. A state's shares are as the DFT code divides it among the atoms, and another division would give other shares.", "zero_of_the_shifts": "The blank only adds HfO₂ to HfO₂, which should shift nothing, yet its vacuum step lies 0.26 ± 0.05 V from that of the stack with no layer, for an unknown cause. So the zero of these shifts is unsure by about that much, and those from the blank were mostly more negative than the measured ones.", "threshold_shift_of_all_cells_V": {"mean": 0.037, "standard_error": 0.075, "cells": 128, "mean_from_the_stack_with_no_layer": 0.302}, "r2SCAN": {"vacuum_step_hafnia_less_silica_eV": -1.436, "slab_gap_eV": 2.981, "highest_filled_state_shares": {"O": 0.94, "Si": 0.0, "Hf": 0.03, "Al": 0.0, "In": 0.03}, "lowest_empty_state_shares": {"O": 0.53, "Si": 0.02, "Hf": 0.08, "Al": 0.01, "In": 0.37}, "threshold_shift_V": -0.341, "largest_force_left_eV_per_angstrom": 0.095, "dopants": {"Al": {"effective_coordination_number": 3.96, "oxygen_bond_angstrom": 1.773, "share_of_its_oxygens_on_Si": 0.38, "share_of_its_oxygens_on_Hf": 0.75}, "In": {"effective_coordination_number": 5.12, "oxygen_bond_angstrom": 2.164, "share_of_its_oxygens_on_Si": 0.12, "share_of_its_oxygens_on_Hf": 0.88}}, "Si_O_Si_bridges": 43, "oxygens_on_one_Si": 10, "O_O_bonds": 0}, "structure_from_the_learned_potentials": {"cell_angstrom": [10.5, 10.5, 29.0], "elements": "O O Si O Si Si Si O O O O Si O O O O O O O Si O Si O Si O Si Si O O Si O Si O O O O O Si O O Si O Si Si O O Si O O O O Si Si O O O Si O Si O O O O O O O O Si O Si Si O O O O O Hf O O Hf Hf Hf O O Hf O O O O O Hf O O Hf Hf Hf Hf O O O O O Hf O Hf O O O Hf O O O O O O O Hf Hf Hf Hf Hf O Hf Hf O O O O O O Hf O O Hf O O O Hf O O Hf O O O Al Al O O O Al O O O In O O Al In O In O O In O", "tags": "10101110010010010110101010010010010000111011101000000100111001110110001011212111111121122221121212111121122121122222111111212111111121111221111111111111111111111111", "positions_angstrom": [[3.793, 1.347, 9.972], [4.858, 1.587, 7.628], [4.929, 6.777, 9.516], [4.294, 5.002, 6.706], [2.774, 0.916, 13.756], [4.279, 1.946, 11.408], [0.802, 3.113, 14.355], [9.667, 4.363, 6.111], [8.791, 8.791, 8.254], [2.066, 2.105, 14.639], [9.619, 6.216, 7.774], [8.195, 3.984, 6.732], [3.924, 5.821, 10.272], [8.882, 0.385, 5.159], [7.023, 5.058, 6.375], [10.004, 3.542, 10.298], [2.601, 3.229, 5.895], [9.086, 8.125, 16.744], [7.507, 3.064, 10.898], [2.325, 1.642, 5.996], [0.742, 7.736, 13.575], [7.65, 1.052, 6.005], [3.258, 5.919, 15.75], [9.894, 7.629, 8.51], [6.473, 6.325, 15.676], [5.708, 5.776, 6.963], [1.197, 8.036, 6.235], [10.183, 5.553, 11.982], [0.794, 8.129, 7.832], [0.125, 5.529, 6.68], [5.732, 7.643, 10.645], [8.999, 10.402, 8.26], [2.305, 1.253, 7.599], [3.268, 5.576, 12.752], [0.942, 1.291, 5.253], [7.701, 0.554, 7.557], [5.988, 5.991, 8.551], [3.509, 1.893, 8.505], [7.46, 9.483, 11.21], [8.0, 7.186, 12.184], [3.36, 4.802, 11.345], [0.524, 9.231, 5.382], [6.705, 8.195, 11.82], [0.44, 9.298, 13.417], [0.436, 3.136, 12.767], [8.339, 3.732, 8.328], [0.385, 4.139, 11.504], [3.242, 3.494, 8.515], [4.696, 9.592, 7.071], [5.389, 7.23, 6.302], [7.774, 2.646, 5.952], [4.857, 0.524, 6.37], [4.173, 8.086, 6.979], [8.191, 5.47, 10.268], [3.883, 7.493, 8.473], [3.593, 0.827, 5.387], [8.452, 3.9, 9.928], [10.027, 2.41, 15.093], [9.095, 6.446, 11.17], [1.544, 5.079, 7.34], [6.196, 0.616, 5.472], [8.466, 0.947, 12.552], [4.386, 3.565, 11.376], [9.892, 7.426, 10.132], [0.556, 6.672, 5.614], [9.18, 0.337, 9.853], [1.861, 4.377, 10.931], [10.387, 0.167, 5.739], [2.803, 8.039, 6.118], [2.924, 4.26, 7.11], [8.824, 10.336, 11.373], [10.269, 0.291, 7.35], [2.719, 9.9, 17.291], [8.532, 0.828, 20.998], [6.093, 4.412, 22.017], [5.373, 4.315, 18.649], [1.818, 6.159, 22.994], [5.016, 6.206, 20.613], [1.733, 10.222, 13.419], [1.348, 6.197, 19.341], [8.589, 1.081, 14.88], [2.291, 6.49, 14.128], [5.65, 1.376, 11.984], [8.429, 7.975, 20.965], [9.503, 0.91, 22.771], [7.863, 4.369, 17.285], [5.391, 3.882, 16.177], [6.091, 0.912, 22.024], [8.289, 2.66, 23.118], [3.148, 7.91, 22.955], [6.981, 6.164, 21.399], [3.03, 1.596, 12.337], [9.833, 6.057, 18.298], [1.818, 9.656, 22.997], [4.015, 7.918, 21.068], [6.982, 2.661, 21.399], [1.587, 2.753, 19.266], [8.287, 6.154, 23.114], [7.91, 9.856, 18.987], [0.28, 8.092, 19.431], [7.599, 6.058, 19.412], [0.588, 0.924, 19.834], [9.505, 4.41, 22.759], [4.43, 6.483, 17.766], [6.704, 9.836, 17.155], [3.144, 0.908, 22.945], [0.067, 2.652, 22.055], [2.826, 7.914, 19.059], [6.982, 9.662, 21.402], [8.46, 4.353, 21.036], [2.505, 6.275, 21.117], [8.287, 9.656, 23.124], [0.066, 6.158, 22.058], [0.065, 9.656, 22.067], [6.091, 7.912, 22.026], [0.778, 4.405, 23.831], [4.108, 4.4, 21.041], [4.081, 0.884, 21.138], [6.323, 5.935, 17.709], [9.064, 4.286, 19.065], [3.638, 4.543, 17.294], [5.035, 2.606, 20.614], [9.503, 7.91, 22.767], [8.747, 7.808, 18.87], [3.146, 4.412, 22.943], [2.548, 9.608, 21.106], [6.822, 7.93, 17.949], [1.239, 7.787, 16.301], [7.4, 2.641, 14.068], [5.345, 0.853, 17.557], [3.367, 7.871, 16.746], [5.079, 9.648, 20.493], [0.778, 0.91, 23.841], [9.261, 0.977, 18.944], [0.464, 4.427, 19.946], [1.646, 5.364, 17.543], [2.945, 4.459, 19.336], [1.817, 2.657, 22.992], [0.777, 7.904, 23.839], [7.99, 1.158, 16.854], [1.628, 9.691, 19.128], [7.709, 2.539, 19.372], [5.1, 8.926, 16.201], [2.552, 2.651, 21.13], [4.784, 9.17, 14.426], [7.15, 2.154, 12.308], [3.076, 0.887, 19.321], [1.084, 4.675, 14.783], [5.989, 8.45, 13.264], [3.572, 0.934, 17.617], [8.958, 5.864, 14.879], [10.038, 9.532, 12.086], [3.381, 8.12, 14.559], [7.304, 4.452, 15.165], [4.115, 0.292, 14.386], [10.165, 2.732, 18.299], [0.02, 9.083, 16.381], [7.849, 7.677, 14.95], [2.822, 2.575, 17.477], [6.382, 2.714, 17.694], [0.014, 10.197, 17.737], [10.093, 9.86, 14.782], [0.024, 5.906, 16.261], [7.423, 9.767, 15.211]]}, "structure_after_r2SCAN": {"cell_angstrom": [10.5, 10.5, 29.0], "elements": "O O Si O Si Si Si O O O O Si O O O O O O O Si O Si O Si O Si Si O O Si O Si O O O O O Si O O Si O Si Si O O Si O O O O Si Si O O O Si O Si O O O O O O O O Si O Si Si O O O O O Hf O O Hf Hf Hf O O Hf O O O O O Hf O O Hf Hf Hf Hf O O O O O Hf O Hf O O O Hf O O O O O O O Hf Hf Hf Hf Hf O Hf Hf O O O O O O Hf O O Hf O O O Hf O O Hf O O O Al Al O O O Al O O O In O O Al In O In O O In O", "tags": "10101110010010010110101010010010010000111011101000000100111001110110001011212111111121122221121212111121122121122222111111212111111121111221111111111111111111111111", "positions_angstrom": [[3.73, 1.284, 9.949], [4.858, 1.587, 7.628], [4.893, 6.725, 9.501], [4.294, 5.002, 6.706], [2.704, 0.827, 13.694], [4.242, 1.866, 11.373], [0.693, 2.969, 14.258], [9.667, 4.363, 6.111], [8.791, 8.791, 8.254], [1.962, 1.984, 14.581], [9.619, 6.216, 7.774], [8.195, 3.984, 6.732], [3.878, 5.739, 10.204], [8.882, 0.385, 5.159], [7.023, 5.058, 6.375], [9.96, 3.445, 10.251], [2.601, 3.229, 5.895], [9.014, 7.871, 16.51], [7.446, 2.979, 10.844], [2.325, 1.642, 5.996], [0.64, 7.655, 13.371], [7.65, 1.052, 6.005], [3.112, 5.799, 15.583], [9.894, 7.629, 8.51], [6.31, 6.195, 15.466], [5.708, 5.776, 6.963], [1.197, 8.036, 6.235], [10.25, 5.461, 11.915], [0.794, 8.129, 7.832], [0.125, 5.529, 6.68], [5.695, 7.558, 10.64], [8.999, 10.402, 8.26], [2.305, 1.253, 7.599], [3.204, 5.439, 12.672], [0.942, 1.291, 5.253], [7.701, 0.554, 7.557], [5.988, 5.991, 8.551], [3.509, 1.893, 8.505], [7.446, 9.395, 11.1], [8.023, 7.158, 12.174], [3.336, 4.688, 11.263], [0.524, 9.231, 5.382], [6.701, 8.129, 11.759], [0.382, 9.225, 13.273], [0.368, 2.967, 12.664], [8.339, 3.732, 8.328], [0.378, 4.008, 11.434], [3.242, 3.494, 8.515], [4.696, 9.592, 7.071], [5.389, 7.23, 6.302], [7.774, 2.646, 5.952], [4.857, 0.524, 6.37], [4.173, 8.086, 6.979], [8.176, 5.401, 10.329], [3.883, 7.493, 8.473], [3.593, 0.827, 5.387], [8.416, 3.842, 9.924], [9.919, 2.262, 14.986], [9.129, 6.382, 11.17], [1.544, 5.079, 7.34], [6.196, 0.616, 5.472], [8.385, 0.841, 12.49], [4.404, 3.482, 11.318], [9.886, 7.377, 10.123], [0.556, 6.672, 5.614], [9.145, 0.374, 9.823], [1.859, 4.185, 10.852], [10.387, 0.167, 5.739], [2.803, 8.039, 6.118], [2.924, 4.26, 7.11], [8.784, 10.285, 11.294], [10.269, 0.291, 7.35], [2.521, 9.743, 17.058], [8.375, 0.648, 20.772], [5.94, 4.217, 21.783], [5.213, 4.139, 18.454], [1.666, 5.963, 22.76], [4.867, 6.015, 20.389], [1.683, 10.137, 13.313], [1.198, 6.001, 19.132], [8.479, 0.942, 14.775], [2.146, 6.376, 13.97], [5.598, 1.232, 11.904], [8.274, 7.781, 20.737], [9.351, 0.714, 22.538], [7.706, 4.195, 17.068], [5.216, 3.752, 15.98], [5.939, 0.716, 21.79], [8.137, 2.464, 22.884], [2.995, 7.715, 22.721], [6.828, 5.969, 21.165], [2.995, 1.572, 12.316], [9.686, 5.87, 18.118], [1.666, 9.46, 22.763], [3.87, 7.721, 20.849], [6.829, 2.465, 21.165], [1.426, 2.578, 19.047], [8.135, 5.958, 22.88], [7.743, 9.669, 18.8], [0.139, 7.905, 19.233], [7.447, 5.877, 19.189], [0.436, 0.743, 19.622], [9.352, 4.215, 22.525], [4.288, 6.306, 17.585], [6.549, 9.675, 16.988], [2.991, 0.712, 22.711], [-0.086, 2.456, 21.821], [2.675, 7.744, 18.803], [6.829, 9.466, 21.168], [8.298, 4.17, 20.809], [2.359, 6.096, 20.89], [8.134, 9.46, 22.891], [-0.087, 5.962, 21.824], [-0.087, 9.46, 21.833], [5.938, 7.716, 21.792], [0.626, 4.21, 23.598], [3.968, 4.199, 20.804], [3.929, 0.687, 20.908], [6.167, 5.767, 17.492], [8.91, 4.102, 18.847], [3.478, 4.383, 17.086], [4.89, 2.402, 20.374], [9.351, 7.715, 22.533], [8.613, 7.621, 18.657], [2.993, 4.216, 22.71], [2.401, 9.408, 20.878], [6.721, 7.744, 17.709], [1.12, 7.603, 16.062], [7.271, 2.488, 13.978], [5.174, 0.691, 17.357], [3.23, 7.707, 16.582], [4.934, 9.449, 20.252], [0.625, 0.715, 23.607], [9.104, 0.798, 18.737], [0.305, 4.235, 19.748], [1.467, 5.156, 17.338], [2.783, 4.293, 19.122], [1.665, 2.461, 22.758], [0.624, 7.709, 23.605], [7.835, 1.02, 16.726], [1.466, 9.514, 18.917], [7.549, 2.365, 19.159], [4.96, 8.764, 16.055], [2.412, 2.456, 20.898], [4.663, 9.042, 14.295], [7.076, 2.041, 12.228], [2.929, 0.682, 19.095], [0.956, 4.54, 14.635], [5.949, 8.383, 13.179], [3.4, 0.762, 17.388], [8.803, 5.668, 14.671], [10.039, 9.512, 11.927], [3.279, 7.982, 14.349], [7.119, 4.322, 14.968], [4.033, 0.186, 14.329], [10.012, 2.548, 18.091], [-0.096, 8.9, 16.171], [7.733, 7.506, 14.757], [2.667, 2.406, 17.289], [6.205, 2.546, 17.489], [-0.18, 9.985, 17.546], [9.995, 9.748, 14.612], [-0.155, 5.756, 16.073], [7.355, 9.61, 15.109]]}, "run_times": ["melt and quench of 2 cells with the learned potential PET-MAD, 64 runs (164 atoms): 1,983 to 5,738 s each on 4 vCPUs (AMD EPYC, Intel Xeon).", "r²SCAN relaxation, 128 runs (164 atoms): 97 to 1,461 s each on 16 vCPUs (AMD EPYC, Intel Xeon).", "HSE06 single point, 4 runs (164 atoms): 412 to 609 s each on 16 vCPUs (AMD EPYC)."]}